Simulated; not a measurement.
{"formula": "OsAs2", "space_group": "Pnnm", "property": "relaxed structure and ground state", "method": {"name": "LDA", "program": "dft", "in_general": "The crystal is relaxed with density functional theory in a plane-wave PAW code, using LDA, the local density approximation, with spin. DFT starts from a learned potential's guess (PET-MAD or PET-OMat) where that lies near the starting structure, and from the starting structure too where the guess goes far. A few collinear magnetic orders are tried wherever a moment survives, and the relaxation keeps the starting symmetry unless such an order lowers it. All this is at 0 K, for perfectly ordered crystals, without zero-point energy, spin–orbit coupling, a Hubbard U or long-range dispersion forces.", "caveats": ["Its PAW files were made for PBE, and in tests two programs' LDA formation energies typically differed by 0.01 eV per atom, and by 0.02 in oxides."]}, "values": {"volume_Å3_per_atom": 16.53, "density_g_per_cm3": 11.39, "formation_energy_eV_per_atom": -0.252, "band_gap_eV": 0.65, "least_direct_gap_eV": 0.91, "magnetic_order": "none"}, "structure": {"cell": {"a": 5.389, "b": 6.151, "c": 2.992}, "sites": [["Os", "2a", 0, 0, 0], ["As", "4g", 0.1704, 0.3651, 0]], "relaxed_in": "LDA", "starting_structure": "a measured one from the Crystallography Open Database", "before_relaxation": {"space_group": "Pnnm", "cell": {"a": 5.412, "b": 6.19, "c": 3.013}, "sites": [["Os", "2a", 0, 0, 0], ["As", "4g", 0.1701, 0.3671, 0]]}}, "measured": ["Measured at an unlisted temperature: a = 5.412 Å, b = 6.190 Å and c = 3.013 Å (Acta Chemica Scandinavica A 31, 253, 1977; COD 9009917). The relaxed volume is 1.7% smaller. In the measured cell, the relaxed fractional coordinates put every atom within 0.02 Å of its measured place."], "notes_on_the_results": {"notes": ["Relaxed OsAs₂: space group Pnnm, 6 atoms in the primitive cell, 16.53 Å³ per atom, 11.39 g/cm³", "Neighbours: Os has 6 As (2 at 2.43 and 4 at 2.47 Å) and 2 Os at 2.99 Å [OsAs₆ octahedron, angles 75 to 105°]. As has 3 Os (1 at 2.43 and 2 at 2.47 Å) and 1 As at 2.48 Å.", "Formation energy: −0.252 eV per atom, from hcp Os (space group P6_3/mmc) and grey As (space group R-3m).", "Magnetism: no moments survive from a start with parallel spins.", "Band gap (LDA): 0.65 eV, indirect, from a point near k = (0, 0.39, 0.19) to a point near k = (0.49, 0.5, 0.28). The least direct gap is 0.91 eV, at a point near k = (0.03, 0.26, 0.23). Here k is in the reciprocal axes of the conventional cell."]}, "run_times": {"this_calculation": ["The learned potential PET-MAD, first guess at the structure, which DFT may not use (6 atoms): 12 s on 4 vCPUs (AMD EPYC).", "LDA single point, 3 runs (6 atoms): from 5 s (90 k-points, spin-polarised) to 6 s (480 k-points) on 4 vCPUs (AMD EPYC), summing to 16 s.", "LDA relaxation (6 atoms, 200 k-points, 7 steps): 7 s on 4 vCPUs (AMD EPYC).", "LDA single point with band energies, 5 runs (6 atoms, 224 k-points): from 3 s (bands at 10 k-points) to 7 s (bands at 228 k-points) on 4 vCPUs (AMD EPYC), summing to 23 s.", "Together these used 3.9 vCPU-minutes."]}}